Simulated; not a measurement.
{"material": "amorphous Si₄₅C₂₂H₂₂N₁₁ at 2.372 g/cm³", "nominal_atomic_percent": {"C": 22.0, "H": 22.0, "N": 11.0, "Si": 45.0}, "how_its_cells_were_made": "Learned potentials (NEPs) cooled 6 melts of about 118 atoms (starting temperature 3300 to 4000 K) at 8 to 29 K/ps, at the stated density. Of several coolings of each, the amorphous one of lowest energy was annealed by the learned potential PET-MAD. The amorphous ones were 1 from NEP89 and 5 from the NEP fitted to PBEsol. VASP, in r²SCAN+rVV10 without spin, then relaxed each glass's atoms at 0 K. Springs hindered gas molecules from forming while it was hot. The density is an input. So fast a quench leaves far more dangling bonds than a real film has, and the composition may really crystallise or unmix.", "cell": "Number 2 of 6. One cell's values scatter about the glass's.", "atoms_in_the_cell": {"C": 27, "H": 27, "N": 13, "Si": 54}, "structure": {"method": "A learned potential's quench, last relaxed in r²SCAN+rVV10 by our DFT code.", "cubic_cell_side_angstrom": 11.28, "positions_angstrom": {"C": [[0.22, 1.97, 5.73], [8.09, 9.04, 1.28], [6.05, 7.47, 9.59], [2.79, 7.41, 10.71], [8.45, 2.9, 5.55], [7.28, 4.72, 3.23], [5.32, 3.23, 4.47], [4.06, 3.26, 7.45], [11.23, 10.18, 6.42], [2.86, 11.07, 10.61], [8.01, 6.01, 5.86], [10.78, 4.92, 1.03], [8.32, 0.9, 10.45], [5.28, 9.06, 7.0], [10.26, 7.44, 7.18], [5.18, 2.07, 0.24], [8.96, 5.89, 9.75], [10.63, 9.47, 3.27], [10.79, 7.84, 0.65], [5.47, 0.16, 9.12], [10.04, 1.61, 7.83], [1.61, 0.61, 8.35], [10.15, 3.3, 10.11], [4.88, 9.18, 0.63], [0.41, 5.99, 9.52], [1.38, 3.51, 8.19], [7.62, 3.55, 8.14]], "H": [[4.68, 7.7, 4.65], [5.45, 1.31, 6.23], [0.66, 1.14, 2.41], [1.66, 7.7, 5.24], [7.86, 10.13, 8.66], [3.53, 6.72, 7.46], [1.88, 9.79, 4.22], [6.77, 11.16, 5.64], [6.18, 9.29, 4.29], [10.46, 3.39, 3.69], [4.64, 5.73, 3.2], [0.91, 9.49, 10.52], [5.46, 4.78, 9.23], [6.52, 7.51, 3.01], [3.07, 7.85, 3.24], [4.07, 10.1, 4.69], [3.95, 0.06, 6.81], [9.43, 11.26, 5.0], [2.73, 5.76, 4.32], [7.43, 0.81, 7.29], [9.92, 2.26, 1.5], [2.26, 4.62, 5.85], [9.65, 1.27, 3.64], [7.51, 1.97, 3.25], [10.66, 6.95, 6.27], [9.95, 5.06, 4.3], [1.28, 3.1, 3.65]], "N": [[10.96, 0.55, 10.56], [1.14, 0.67, 3.17], [0.73, 6.67, 2.96], [7.33, 6.37, 0.78], [10.22, 4.58, 7.24], [7.93, 3.61, 0.29], [3.15, 1.79, 4.86], [7.87, 10.9, 3.27], [8.52, 9.05, 5.44], [2.82, 6.16, 7.92], [9.06, 7.02, 3.02], [1.52, 8.68, 8.48], [1.9, 9.61, 1.59]], "Si": [[2.5, 10.23, 8.86], [10.04, 9.91, 5.08], [2.72, 2.22, 8.49], [8.58, 4.43, 6.66], [2.69, 3.68, 2.07], [2.63, 4.55, 7.29], [2.08, 7.04, 3.98], [1.35, 0.8, 10.28], [4.85, 9.0, 5.31], [9.24, 8.75, 11.1], [1.91, 7.04, 9.1], [0.19, 8.81, 7.42], [4.63, 0.94, 1.83], [5.59, 5.06, 4.13], [4.0, 2.4, 3.44], [8.3, 1.98, 7.22], [9.15, 10.22, 2.27], [5.76, 4.13, 7.92], [6.12, 5.87, 6.27], [2.09, 3.02, 11.1], [3.44, 10.3, 0.95], [4.7, 3.99, 0.7], [7.16, 3.06, 4.17], [0.14, 0.59, 7.05], [6.83, 0.42, 2.09], [6.56, 9.93, 0.52], [6.94, 4.78, 1.33], [4.46, 2.35, 5.89], [1.49, 1.85, 4.43], [4.64, 8.0, 10.63], [8.51, 4.1, 9.74], [1.1, 10.22, 3.04], [7.67, 7.48, 2.07], [6.26, 7.77, 7.78], [8.43, 7.72, 6.62], [11.15, 3.1, 7.21], [0.57, 4.12, 9.77], [10.53, 6.21, 11.02], [10.0, 2.32, 4.61], [4.56, 10.46, 7.86], [7.12, 10.91, 9.7], [10.27, 5.98, 8.34], [2.88, 5.63, 0.17], [7.2, 1.89, 0.34], [1.03, 5.31, 1.85], [8.65, 5.72, 4.07], [9.63, 11.05, 0.07], [10.61, 7.67, 2.54], [1.26, 8.57, 0.33], [9.87, 1.59, 9.63], [7.65, 7.05, 10.41], [7.4, 10.17, 4.76], [9.84, 3.47, 0.63], [4.33, 1.02, 10.18]]}}, "density": {"method": "It's an input.", "g_per_cm3": 2.37}, "pressure": {"method": "The static pressure at that density, in r²SCAN+rVV10 by our DFT code.", "known_error": "It was within 1.5 GPa of VASP's in 19 films. It depends on the quench, and isn't a prediction of a deposited film's stress.", "gpa": -1.8}, "thermal_conductivity": {"method": "Calculated by the harmonic theory of Allen and Feldman, in r²SCAN+rVV10 without spin, by our plane-wave PAW DFT code. That relaxed the cell's atoms again at its volume, to 0.003 eV/Å, and found its force constants by perturbation theory, at 500 eV and the k-point (¼, ¼, ¼). They were interpolated to 4×4×4 wavevectors. The long-ranged forces of the Born charges are left out in this cell, where the filled and empty levels at that k-point, which may be a defect's, lie within 0.5 eV, and the levels there are smeared by 0.05 eV. A mode's diffusivity sums its couplings to the others by the heat flux, and we gave that sum's delta function a Gaussian's standard deviation of 1.5 meV, which is four spacings of the lower half of the modes. The modes have Bose–Einstein statistics, and the structure is frozen at every temperature. Anharmonicity, the long free paths of sound waves, any electrons' heat and a film's interfaces are left out.", "known_error": "It failed its check, and can read far too low. For 17 films of silicon nitride, silicon and carbon at room temperature, it gave a median 0.7 of the measured value, and 0.4 to 1.0 for eight in ten. It told them apart no better than one constant does. Hydrogenated silicon came out at a third of the measured value, and a bulk diamond-like carbon at under a tenth. Three carbon films read 0.8 to 1.5 at room temperature, and 0.4 to 0.9 at 100 K.", "cautions": ["Some of these results are doubtful; see the notes after them."], "at_300_k_w_per_m_k": 0.889, "along_x_y_and_z_at_300_k_w_per_m_k": [0.94, 0.952, 0.774], "by_temperature_w_per_m_k": {"100 K": 0.402, "150 K": 0.599, "200 K": 0.734, "250 K": 0.825, "300 K": 0.889, "400 K": 0.969, "500 K": 1.01, "600 K": 1.04}, "notes_on_the_results": {"cautions": ["In this cell, halving or doubling the Gaussian changes the value at 100 K by 12%."]}}, "run_times": ["r²SCAN+rVV10 relaxation, perturbation theory and Allen–Feldman sums in our DFT code (121 atoms): 740 s on 16 vCPUs (AMD EPYC)."]}